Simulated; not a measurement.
{"material": "amorphous Ho₀.₇Ga₀.₃O₁.₅ on 4H-SiC", "family": "amorphous insulators on GaN and silicon carbide", "design": {"channel": "4H-SiC", "host": "Ho", "guest": "Ga", "share": 0.3, "nitrogen": 0}, "what": "one cell of amorphous Ho₀.₇Ga₀.₃O₁.₅", "formula": "Ga12Ho28O60", "method": "Quenched from the melt with the learned potential PET-MAD, which also gave the vibrations, and relaxed with its cell in r²SCAN (our DFT code). The gap with vibrations is from one snapshot, so its difference from the gap at rest is noisy. A gap is at Γ. It passes over one filled level for every 20 anions, and up to as many empty ones that are spread over fewer than ten atoms. The optical permittivity is from r²SCAN in VASP.", "check_against_measurements": {"summary": "Barriers for holes were compared with 18 photoemission values from three groups, mostly of simple oxides on GaN. A change of insulator within one group's values was 0.63 eV off, against 1.03 eV for predicting no change, but among the metal oxides alone it was hardly better than predicting no change. Barriers for electrons failed the same check (1.6 eV off, no better than no change), and oxynitrides, the interface's own dipole and the other properties are unchecked.", "properties": {"barrier for holes": {"bar": "missed, with an error in a change of 0.63 eV, where 0.5 was allowed and predicting no change gives 1.03", "least_change_taken_as_resolved": "0.65 eV"}}, "failed": {"barrier for electrons": "an error in a change of 1.63 eV, against a bar of 0.50 and 1.60 for predicting no change"}}, "known_limit": "Against 12 measured cases on GaN and SiC, ten of this method's conduction edges were within about 0.8 eV, as often high as low. MgO's was about 3 eV too low, and that of an oxide of Al and Ti 1.5 eV too high. So a change in the barrier for electrons between insulators was no better than predicting none. Where our DFT code holds a lanthanide's 4f shell in the core, it uses pslibrary's PAW files with an added f projector. That projector was set by agreement with VASP, so a repeat in VASP isn't wholly independent.", "caveats": ["The learned potential treated Ho as Y. DFT has Ho with its 4f shell in the core, so the edges leave out any 4f levels.", "By our own rule, a cell is partly crystallised if its cations' strongest Bragg peak is over half a perfect crystal's. Glassy ones have 0.15 to 0.4 of it, and some lie between.", "The hybrid's gaps of these glasses can miss those of real films by about 2 eV either way. Silica's is 9.9 eV against a measured 8.9 (Afanas'ev and Stesmans, 2000), and MgO's barriers on GaN are 2.3 eV for holes and 0.1 for electrons, against a measured 1.2 and 2.8 (Supardan and colleagues, 2019)."], "quench_ps": 13.8, "partly_crystallised": false, "density_g_cm3": 7.447, "optical_permittivity_zz": 3.629, "gap_ev": {"r2scan": 3.539, "hse06": 4.58, "dielectric_dependent_pbe0": 5.552, "dielectric_dependent_pbe0_with_vibrations": 5.205}, "cations": {"Ga": {"anions_around": 4.25, "median_bond_angstrom": 1.855}, "Ho": {"anions_around": 6.214, "median_bond_angstrom": 2.274}}, "largest_force_left_ev_angstrom": 0.052, "structure_from_learned_potential": {"lattice_angstrom": [[11.355, 0.0, 0.0], [0.0, 11.355, 0.0], [0.0, 0.0, 11.355]], "sites_fractional": [["Ho", 0.0147, 0.3193, 0.5589], ["Ho", 0.4703, 0.656, 0.1097], ["O", 0.7389, 0.0686, 0.2622], ["Ga", 0.4484, 0.1965, 0.2131], ["Ga", 0.3647, 0.1833, 0.4597], ["O", 0.9275, 0.3511, 0.955], ["Ho", 0.702, 0.2325, 0.352], ["Ga", 0.6704, 0.7026, 0.8718], ["O", 0.1451, 0.6327, 0.3632], ["O", 0.2499, 0.6243, 0.0647], ["Ho", 0.5346, 0.9648, 0.488], ["O", 0.0758, 0.4374, 0.1757], ["Ho", 0.9133, 0.759, 0.9562], ["Ga", 0.817, 0.9528, 0.3438], ["O", 0.6323, 0.784, 0.7223], ["O", 0.3665, 0.8235, 0.1002], ["O", 0.7252, 0.6281, 0.489], ["Ho", 0.0868, 0.644, 0.1785], ["O", 0.1435, 0.1148, 0.1534], ["O", 0.443, 0.2663, 0.8118], ["Ho", 0.795, 0.7612, 0.612], ["Ho", 0.6892, 0.9751, 0.7905], ["Ho", 0.4757, 0.1168, 0.9446], ["O", 0.7174, 0.8697, 0.4393], ["O", 0.2957, 0.0006, 0.9357], ["O", 0.708, 0.5769, 0.9827], ["O", 0.4947, 0.1355, 0.3701], ["O", 0.396, 0.3332, 0.52], ["Ho", 0.5269, 0.4469, 0.8713], ["O", 0.1389, 0.1733, 0.8752], ["Ho", 0.2499, 0.3226, 0.8082], ["O", 0.4963, 0.0522, 0.1405], ["Ga", 0.996, 0.6212, 0.4267], ["O", 0.049, 0.2687, 0.356], ["Ga", 0.9617, 0.3877, 0.2864], ["Ho", 0.4513, 0.6879, 0.702], ["Ho", 0.8151, 0.1972, 0.9625], ["Ho", 0.0111, 0.0364, 0.8005], ["O", 0.9863, 0.5917, 0.0015], ["Ho", 0.0018, 0.9742, 0.162], ["O", 0.8245, 0.6662, 0.7957], ["O", 0.1786, 0.8291, 0.5062], ["Ho", 0.8197, 0.4699, 0.8418], ["Ho", 0.0993, 0.0039, 0.5011], ["Ga", 0.8303, 0.1173, 0.6178], ["Ho", 0.7298, 0.705, 0.3078], ["O", 0.8362, 0.861, 0.2014], ["O", 0.6529, 0.4259, 0.7185], ["O", 0.6176, 0.3596, 0.4754], ["O", 0.3198, 0.2916, 0.2785], ["O", 0.5901, 0.8099, 0.1834], ["O", 0.6129, 0.565, 0.25], ["O", 0.9139, 0.6467, 0.2863], ["O", 0.9062, 0.4192, 0.6803], ["O", 0.0757, 0.8178, 0.0913], ["O", 0.1913, 0.4097, 0.9589], ["O", 0.2269, 0.116, 0.4127], ["Ho", 0.3096, 0.7281, 0.4131], ["Ga", 0.2208, 0.1274, 0.0088], ["O", 0.0443, 0.837, 0.8481], ["O", 0.8154, 0.3468, 0.2316], ["Ho", 0.7657, 0.4524, 0.5528], ["O", 0.348, 0.2269, 0.0571], ["O", 0.3722, 0.5766, 0.2654], ["O", 0.9736, 0.6922, 0.5688], ["O", 0.4283, 0.8413, 0.5865], ["Ho", 0.2966, 0.435, 0.1212], ["Ho", 0.3414, 0.9612, 0.7181], ["O", 0.9713, 0.9884, 0.3604], ["O", 0.1504, 0.9678, 0.6869], ["O", 0.9139, 0.0281, 0.0035], ["O", 0.8277, 0.1388, 0.7851], ["O", 0.4166, 0.8824, 0.3529], ["O", 0.1822, 0.3856, 0.6357], ["O", 0.7309, 0.8408, 0.9419], ["O", 0.6794, 0.3371, 0.9515], ["O", 0.5115, 0.6548, 0.8874], ["O", 0.3764, 0.4903, 0.747], ["Ga", 0.3213, 0.4572, 0.5975], ["Ho", 0.6753, 0.4358, 0.1186], ["O", 0.5619, 0.3139, 0.2295], ["O", 0.857, 0.9445, 0.6637], ["O", 0.505, 0.0019, 0.8002], ["O", 0.8252, 0.2451, 0.508], ["Ho", 0.1158, 0.7725, 0.6786], ["O", 0.3887, 0.5847, 0.5235], ["Ho", 0.2333, 0.8002, 0.9692], ["Ga", 0.4529, 0.9072, 0.2018], ["Ho", 0.4866, 0.4597, 0.3648], ["Ga", 0.1766, 0.2067, 0.285], ["O", 0.6622, 0.0786, 0.9616], ["O", 0.4725, 0.4664, 0.0551], ["O", 0.9445, 0.4626, 0.4344], ["O", 0.0025, 0.1338, 0.6178], ["Ga", 0.0434, 0.441, 0.0106], ["O", 0.2883, 0.7687, 0.7772], ["O", 0.4111, 0.0997, 0.5919], ["Ho", 0.695, 0.9519, 0.1024], ["Ho", 0.5496, 0.255, 0.6394], ["O", 0.6602, 0.0911, 0.6041]]}, "structure_after_r2scan": {"lattice_angstrom": [[11.294, -0.324, 0.053], [-0.324, 11.26, -0.056], [0.053, -0.056, 11.257]], "sites_fractional": [["Ho", 0.0122, 0.3232, 0.5575], ["Ho", 0.4709, 0.6562, 0.1104], ["O", 0.7236, 0.0622, 0.2758], ["Ga", 0.4481, 0.1998, 0.2073], ["Ga", 0.3648, 0.1758, 0.458], ["O", 0.9306, 0.355, 0.9449], ["Ho", 0.6989, 0.2363, 0.3483], ["Ga", 0.6778, 0.7007, 0.8701], ["O", 0.1429, 0.6558, 0.3644], ["O", 0.2607, 0.6272, 0.0698], ["Ho", 0.5406, 0.9646, 0.4735], ["O", 0.0799, 0.4409, 0.1706], ["Ho", 0.9059, 0.7466, 0.9729], ["Ga", 0.8145, 0.9556, 0.3453], ["O", 0.6301, 0.7782, 0.7226], ["O", 0.3929, 0.8272, 0.0689], ["O", 0.7332, 0.6251, 0.4824], ["Ho", 0.0978, 0.6451, 0.1772], ["O", 0.1377, 0.1231, 0.1621], ["O", 0.4398, 0.2531, 0.8097], ["Ho", 0.7892, 0.7648, 0.6089], ["Ho", 0.675, 0.9708, 0.7871], ["Ho", 0.4612, 0.0981, 0.9409], ["O", 0.7149, 0.865, 0.4408], ["O", 0.2788, 0.9994, 0.9525], ["O", 0.741, 0.5983, 0.9977], ["O", 0.4939, 0.1378, 0.365], ["O", 0.398, 0.3245, 0.5266], ["Ho", 0.5246, 0.4331, 0.8722], ["O", 0.1305, 0.1712, 0.884], ["Ho", 0.2499, 0.3104, 0.8059], ["O", 0.4969, 0.0571, 0.1367], ["Ga", 0.9886, 0.633, 0.4194], ["O", 0.0495, 0.2806, 0.36], ["Ga", 0.9635, 0.3924, 0.284], ["Ho", 0.4479, 0.6824, 0.7106], ["Ho", 0.8088, 0.2021, 0.9627], ["Ho", 0.0011, 0.0346, 0.806], ["O", 0.0091, 0.5955, 0.9884], ["Ho", 0.0026, 0.9734, 0.1645], ["O", 0.8245, 0.6647, 0.7874], ["O", 0.2035, 0.8411, 0.5345], ["Ho", 0.822, 0.471, 0.8399], ["Ho", 0.0903, 0.9977, 0.5112], ["Ga", 0.8285, 0.1175, 0.6191], ["Ho", 0.7321, 0.7069, 0.3044], ["O", 0.8351, 0.8619, 0.2006], ["O", 0.6565, 0.4183, 0.7196], ["O", 0.6184, 0.3591, 0.474], ["O", 0.3238, 0.2967, 0.2826], ["O", 0.5928, 0.8138, 0.1888], ["O", 0.6099, 0.5677, 0.25], ["O", 0.913, 0.6437, 0.2724], ["O", 0.9114, 0.4292, 0.6781], ["O", 0.0788, 0.8188, 0.095], ["O", 0.2022, 0.4063, 0.9562], ["O", 0.2169, 0.1163, 0.4193], ["Ho", 0.316, 0.73, 0.426], ["Ga", 0.2142, 0.1319, 0.0165], ["O", 0.0264, 0.842, 0.8552], ["O", 0.8165, 0.3468, 0.2257], ["Ho", 0.7683, 0.4543, 0.5534], ["O", 0.3516, 0.228, 0.0587], ["O", 0.3713, 0.5708, 0.2676], ["O", 0.9711, 0.7204, 0.555], ["O", 0.4416, 0.827, 0.5735], ["Ho", 0.2992, 0.4339, 0.124], ["Ho", 0.3338, 0.9426, 0.6864], ["O", 0.9717, 0.9896, 0.3614], ["O", 0.1411, 0.9697, 0.6982], ["O", 0.8953, 0.0416, 0.0281], ["O", 0.826, 0.1378, 0.7883], ["O", 0.4066, 0.8848, 0.3435], ["O", 0.1814, 0.3772, 0.6396], ["O", 0.7352, 0.8457, 0.9374], ["O", 0.6843, 0.3487, 0.9518], ["O", 0.5236, 0.6378, 0.8886], ["O", 0.3817, 0.4825, 0.7489], ["Ga", 0.3242, 0.4491, 0.5989], ["Ho", 0.6824, 0.4459, 0.1203], ["O", 0.5663, 0.3191, 0.2286], ["O", 0.8518, 0.9486, 0.6586], ["O", 0.4857, 0.9765, 0.7985], ["O", 0.8214, 0.2463, 0.5097], ["Ho", 0.1014, 0.7724, 0.6923], ["O", 0.3912, 0.5799, 0.5252], ["Ho", 0.2355, 0.8032, 0.9689], ["Ga", 0.456, 0.9075, 0.1939], ["Ho", 0.4858, 0.4565, 0.3639], ["Ga", 0.1746, 0.2129, 0.2953], ["O", 0.6514, 0.0768, 0.9537], ["O", 0.478, 0.4656, 0.057], ["O", 0.9451, 0.4695, 0.4333], ["O", 0.0032, 0.1373, 0.6182], ["Ga", 0.0538, 0.4429, 0.0012], ["O", 0.2804, 0.7599, 0.7757], ["O", 0.4155, 0.0883, 0.5831], ["Ho", 0.7016, 0.9569, 0.0973], ["Ho", 0.5516, 0.2506, 0.636], ["O", 0.6558, 0.0861, 0.6068]]}, "run_times": ["r²SCAN and HSE06 on the channel's crystal in our DFT code (8 atoms): 8 s on 16 vCPUs (Intel Xeon).", "melt, quench and vibrations of the glass with PET-MAD, 6 runs (100 atoms): 2,254 to 2,942 s each on 4 vCPUs (AMD EPYC).", "r²SCAN relaxation of the glass in our DFT code, 6 runs (100 atoms): 134 to 312 s each on 16 vCPUs (AMD EPYC, Intel Xeon).", "levels of the glass in our DFT code, once with HSE06 and twice with dielectric-dependent PBE0, 6 runs (100 atoms): 242 to 301 s each on 16 vCPUs (AMD EPYC).", "melt and quench of the insulator on the channel with PET-MAD, 10 runs (280 atoms): 813 to 2,110 s each on 16 vCPUs (AMD EPYC, Intel Xeon).", "r²SCAN relaxation of the stack in our DFT code, 10 runs (376 atoms): 216 to 503 s each on 16 vCPUs (AMD EPYC, Intel Xeon)."]}